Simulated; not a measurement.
{"formula": "Se", "space_group": "P3_221", "property": "relaxed structure and ground state", "method": {"name": "r²SCAN0", "program": "dft", "in_general": "The crystal is relaxed with density functional theory in a plane-wave PAW code, using r²SCAN0, a hybrid of r²SCAN with a quarter of exact exchange, with spin. DFT starts from a learned potential's guess (PET-MAD or PET-OMat) where that lies near the starting structure, and from the starting structure too where the guess goes far. A few collinear magnetic orders are tried wherever a moment survives, and the relaxation keeps the starting symmetry unless such an order lowers it. All this is at 0 K, for perfectly ordered crystals, without zero-point energy, spin–orbit coupling, a Hubbard U or long-range dispersion forces. Here r²SCAN relaxes each crystal first and searches its magnetic orders. r²SCAN0 then relaxes it again on a coarser k-mesh, and its energy is corrected to the usual mesh by the change that r²SCAN shows between the two. In HSE06, where we tested it, that leaves an error of about 2 meV per atom in an insulator, and up to 20 in a metal. Where both functionals give a crystal no moments and a gap of over 0.15 eV, and r²SCAN shows that the coarser mesh displaces its structure, that is corrected in the same way."}, "structure": {"cell": {"a": 4.683, "c": 4.873}, "sites": [["Se", "3a", 0.2074, 0, "2/3"]], "relaxed_in": "r²SCAN0", "starting_structure": "a measured one from the Crystallography Open Database", "before_relaxation": {"space_group": "P3_221", "cell": {"a": 4.355, "c": 4.949}, "sites": [["Se", "3a", 0.217, 0, "2/3"]]}}, "values": {"volume_Å3_per_atom": 30.85, "density_g_per_cm3": 4.25, "formation_energy_eV_per_atom": 0.0, "band_gap_eV": 3.08, "least_direct_gap_eV": 3.36, "magnetic_order": "none"}, "measured": ["Measured at an unlisted temperature: a = 4.355 Å and c = 4.949 Å (Wyckoff, Crystal Structures, volume 1, 1963; COD 9008579). The relaxed volume is 13.8% larger. In the measured cell, the relaxed fractional coordinates put every atom within 0.05 Å of its measured place."], "notes_on_the_results": {"notes": ["Relaxed Se: space group P3_221, 3 atoms in the primitive cell, 30.85 Å³ per atom, 4.25 g/cm³", "Neighbours: Se has 2 Se at 2.34 Å (103° apart).", "The strongest bonds, judged by their lengths, form chains, and the shortest contact between those is Se–Se at 3.71 Å.", "Formation energy: 0.000 eV per atom, from trigonal Se (space group P3_121).", "Magnetism: no moments.", "r²SCAN had relaxed the crystal to 29.27 Å³ per atom.", "Band gap (r²SCAN0): 3.08 eV, indirect, from L to H. The least direct gap is 3.36 eV, at a point near k = (0.37, 0.25, 0.5). On this structure r²SCAN's gap is 1.69 eV, and its least direct gap is 1.94 eV. Here k is in the reciprocal axes of the conventional cell."]}, "run_times": {"this_calculation": ["r²SCAN single point, 3 runs (3 atoms): from 2 s (4×4×4 k-mesh) to 8 s (5×5×5 k-mesh, spin-polarised) on 4 vCPUs (Intel Xeon), summing to 17 s.", "r²SCAN relaxation, 2 runs (3 atoms): 14 s (486 k-points, 2 steps) and 17 s (5×5×5 k-mesh, 7 steps) on 4 vCPUs (Intel Xeon).", "r²SCAN0 relaxation (3 atoms, 4×4×4 k-mesh, 8 steps): 41 s on 16 vCPUs (AMD EPYC).", "r²SCAN single point with band energies, 3 runs (3 atoms, 5×5×5 k-mesh): from 4 s (bands at 21 k-points) to 9 s (bands at 101 k-points) on 4 vCPUs (Intel Xeon), summing to 20 s.", "r²SCAN0 single point with band energies (3 atoms, 5×5×5 k-mesh, bands at 5 k-points): 16 s on 16 vCPUs (AMD EPYC).", "Together these used 20 vCPU-minutes."]}}